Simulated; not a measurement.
{"material": "amorphous SiO₂/largely crystalline HfO₂ with an oxide layer of 50% Lu and 50% V", "family": "dipole layers between amorphous silica and largely crystalline hafnia", "design": {"dopant": "V", "codopant": "Lu", "share": 50}, "added_cations_1e14_per_cm2": {"Lu": 3.63, "V": 3.63}, "method": "Learned potentials made this structure. NEP89 quenched the two films, and PET-MAD relaxed them, and then, with every mass set to 25 u, melted the middle of the stack at 5000 K, held it at 3200 K for 4.5 ps, cooled it to 1400 K in 9 ps and then to 100 K, and relaxed it. r²SCAN at 500 eV (PAW, Γ point, dipole correction) then relaxed it for up to 12 steps, towards 0.12 eV/Å. Atoms tagged 0 stayed where the potentials put them, and those tagged 2 moved as one body. The undoped stacks' and crystalline oxides' values were calculated beforehand in the DFT code, with the same PAW files. A threshold shift is the vacuum step of a blank, which is the same stack with a layer of HfO₂, less this stack's.", "check_against_measurements": "This method missed its check: for six elements, differences between mean shifts were 0.32 V off, where 0.25 was allowed and predicting no change gives 0.44. That supports a large change's direction, and not its size. The other quantities are unchecked. No measured shift was compared for Lu. No measured shift was compared for V.", "limits": "There is no silicon channel, gate metal or fixed charge, and the layer was put at the interface by hand. The potentials have no explicit long-range electrostatics. PET-MAD's energies favour large dipoles more than r²SCAN's do, so it probably exaggerates differences between layers. The slab's free faces can set its gap. The melt's height is fixed by an assumed volume for each oxide, which the added thickness mostly repeats.", "note": "This is one small glass. Its step scatters from glass to glass by 0.6 to 1.2 V, depending on the layer, so only the mean of many is a prediction. A state's shares are as the DFT code divides it among the atoms, and another division would give other shares.", "zero_of_the_shifts": "The blank only adds HfO₂ to HfO₂, which should shift nothing, yet its vacuum step lies 0.26 ± 0.05 V from that of the stack with no layer, for an unknown cause. So the zero of these shifts is unsure by about that much, and those from the blank were mostly more negative than the measured ones. This layer's mean shift is negative from the blank and positive from the stack with no layer, so the calculation doesn't show which way it moves a threshold.", "threshold_shift_of_all_cells_V": {"mean": -0.132, "standard_error": 0.076, "cells": 128, "mean_from_the_stack_with_no_layer": 0.132}, "r2SCAN": {"vacuum_step_hafnia_less_silica_eV": -1.313, "slab_gap_eV": 2.514, "highest_filled_state_shares": {"O": 0.91, "Si": 0.0, "Hf": 0.05, "Lu": 0.04, "V": 0.0}, "lowest_empty_state_shares": {"O": 0.27, "Si": 0.01, "Hf": 0.01, "Lu": 0.0, "V": 0.71}, "threshold_shift_V": 0.345, "largest_force_left_eV_per_angstrom": 0.067, "dopants": {"Lu": {"effective_coordination_number": 4.68, "oxygen_bond_angstrom": 2.175, "share_of_its_oxygens_on_Si": 0.35, "share_of_its_oxygens_on_Hf": 0.57}, "V": {"effective_coordination_number": 3.86, "oxygen_bond_angstrom": 1.715, "share_of_its_oxygens_on_Si": 0.2, "share_of_its_oxygens_on_Hf": 0.47}}, "Si_O_Si_bridges": 42, "oxygens_on_one_Si": 12, "O_O_bonds": 0}, "structure_from_the_learned_potentials": {"cell_angstrom": [10.5, 10.5, 30.0], "elements": "O O O Si O O Si O O Si Si Si O O Si Si O Si O Si O Si Si Si O O Si O Si O O O Si Si O O Si O O Si O O Si O O O O O O O O O O Si O Si Si O O Si O O O O O O O O Si O O O O Hf Hf O O O O O O O O Hf Hf O O Hf O O O Hf O O O O Hf Hf O O O O Hf O Hf O O O Hf O Hf Hf O O O O O Hf Hf Hf O O O Hf Hf O O Hf O Hf O O O Hf O Hf O O O O Hf O Hf O O O O Lu O V O O V Lu O O O Lu V O O O O V O Lu O O", "tags": "011011110011110001000010000011011101011110111101000011001110011110001010212112212221211212111111112222111222212212111221122122111222221121122211111111111111111111111111", "positions_angstrom": [[9.99, 1.163, 5.573], [9.353, 1.552, 10.193], [5.577, 9.204, 14.397], [6.334, 0.602, 7.362], [10.177, 8.21, 9.524], [10.174, 3.327, 14.817], [9.359, 3.95, 13.522], [0.49, 9.649, 11.438], [8.33, 4.993, 8.065], [7.31, 4.896, 9.329], [0.298, 1.939, 9.539], [4.43, 8.644, 10.081], [8.251, 9.48, 10.79], [0.757, 3.087, 10.609], [10.016, 8.405, 7.953], [2.273, 7.023, 7.183], [2.165, 5.665, 6.285], [5.742, 6.377, 11.522], [5.89, 4.426, 8.649], [10.462, 2.546, 6.362], [2.137, 4.033, 8.354], [7.879, 7.685, 6.139], [4.012, 3.981, 11.735], [8.198, 4.75, 6.448], [9.816, 9.944, 7.452], [5.176, 10.099, 6.81], [4.969, 8.501, 7.032], [7.59, 0.715, 6.344], [8.256, 2.367, 11.07], [6.888, 6.102, 10.369], [8.616, 7.689, 7.577], [9.834, 0.862, 16.0], [1.139, 4.294, 11.623], [9.718, 8.73, 10.992], [2.608, 6.528, 8.708], [7.875, 3.726, 10.295], [9.007, 10.452, 6.127], [5.135, 5.064, 12.236], [3.748, 4.517, 10.217], [6.997, 10.357, 10.333], [2.455, 0.414, 19.034], [3.49, 7.952, 6.588], [5.58, 7.532, 14.272], [9.465, 7.626, 12.092], [1.424, 0.791, 9.7], [7.024, 1.29, 11.108], [8.546, 9.016, 5.376], [10.477, 4.702, 12.644], [6.987, 0.029, 8.728], [0.841, 7.789, 7.232], [8.214, 6.169, 5.605], [1.482, 3.083, 6.001], [4.535, 7.29, 10.945], [0.613, 0.32, 16.873], [6.249, 7.796, 6.294], [5.566, 3.624, 7.25], [2.475, 5.151, 9.482], [6.299, 7.269, 12.785], [2.772, 0.258, 12.124], [2.477, 4.132, 6.769], [10.492, 2.224, 7.944], [10.11, 5.228, 20.131], [5.492, 9.765, 10.796], [2.93, 9.22, 10.071], [8.921, 5.504, 16.95], [5.664, 2.043, 7.563], [4.088, 3.887, 6.622], [4.992, 8.235, 8.621], [1.905, 10.248, 10.888], [6.736, 4.058, 6.202], [1.35, 5.512, 10.584], [9.41, 3.754, 6.018], [3.584, 0.341, 22.611], [6.397, 1.925, 19.183], [2.171, 5.598, 23.095], [5.26, 2.391, 17.572], [7.766, 9.209, 20.935], [8.792, 2.099, 24.575], [8.794, 9.095, 24.576], [2.401, 5.584, 20.996], [1.056, 0.348, 22.81], [6.307, 3.85, 22.811], [0.734, 9.099, 24.622], [1.379, 9.022, 18.92], [10.088, 0.348, 24.202], [5.753, 5.686, 17.34], [4.594, 2.529, 11.868], [2.172, 9.098, 23.096], [2.737, 9.054, 20.841], [8.793, 5.6, 24.578], [10.461, 7.61, 18.397], [1.144, 2.058, 19.064], [7.616, 1.983, 20.975], [6.554, 1.538, 13.786], [6.81, 0.736, 16.21], [7.826, 7.306, 18.954], [3.611, 7.163, 20.426], [3.718, 0.494, 20.535], [8.835, 7.342, 22.618], [3.542, 9.096, 24.569], [8.836, 0.343, 22.619], [0.733, 2.099, 24.623], [9.116, 0.303, 20.473], [1.329, 5.839, 16.858], [3.461, 2.618, 16.758], [6.308, 0.35, 22.81], [3.582, 3.845, 22.612], [1.054, 3.848, 22.807], [4.835, 7.348, 24.197], [7.816, 0.4, 18.904], [7.424, 9.099, 23.103], [2.17, 2.099, 23.095], [5.45, 7.674, 19.844], [5.981, 2.098, 24.624], [4.717, 5.304, 20.004], [7.316, 3.832, 19.07], [2.808, 7.528, 18.635], [4.835, 0.347, 24.196], [10.088, 3.847, 24.201], [6.755, 9.054, 19.139], [2.29, 2.11, 20.952], [1.057, 7.347, 22.809], [6.308, 7.35, 22.812], [3.445, 3.867, 20.487], [4.835, 3.848, 24.196], [5.982, 5.598, 24.624], [2.522, 4.044, 12.44], [6.514, 5.804, 19.241], [5.938, 3.827, 15.05], [7.422, 2.099, 23.102], [3.54, 2.096, 24.566], [3.542, 5.599, 24.567], [0.735, 5.597, 24.622], [10.087, 7.347, 24.201], [5.326, 10.5, 19.506], [8.849, 3.858, 20.504], [3.584, 7.344, 22.611], [4.832, 2.322, 20.438], [2.667, 3.363, 18.658], [8.832, 3.846, 22.619], [7.423, 5.599, 23.104], [5.982, 9.1, 24.623], [7.164, 5.115, 16.0], [10.134, 2.15, 20.403], [1.35, 9.422, 16.853], [7.61, 5.556, 21.009], [4.208, 6.977, 14.818], [4.642, 0.759, 12.8], [0.039, 0.349, 18.453], [9.555, 2.592, 16.278], [3.363, 4.308, 16.027], [7.928, 3.002, 16.243], [6.047, 2.117, 15.213], [3.499, 6.233, 16.649], [10.451, 9.22, 20.445], [10.187, 3.027, 17.781], [8.269, 9.261, 14.905], [8.758, 7.3, 13.956], [6.844, 9.634, 15.654], [10.193, 7.386, 15.502], [8.719, 2.789, 12.575], [6.539, 8.828, 17.114], [1.652, 1.6, 16.826], [10.346, 6.562, 16.949], [4.351, 1.626, 15.038], [9.376, 7.206, 20.418], [6.846, 6.941, 15.144], [8.369, 5.08, 14.116]]}, "structure_after_r2SCAN": {"cell_angstrom": [10.5, 10.5, 30.0], "elements": "O O O Si O O Si O O Si Si Si O O Si Si O Si O Si O Si Si Si O O Si O Si O O O Si Si O O Si O O Si O O Si O O O O O O O O O O Si O Si Si O O Si O O O O O O O O Si O O O O Hf Hf O O O O O O O O Hf Hf O O Hf O O O Hf O O O O Hf Hf O O O O Hf O Hf O O O Hf O Hf Hf O O O O O Hf Hf Hf O O O Hf Hf O O Hf O Hf O O O Hf O Hf O O O O Hf O Hf O O O O Lu O V O O V Lu O O O Lu V O O O O V O Lu O O", "tags": "011011110011110001000010000011011101011110111101000011001110011110001010212112212221211212111111112222111222212212111221122122111222221121122211111111111111111111111111", "positions_angstrom": [[9.99, 1.163, 5.573], [9.315, 1.511, 10.105], [5.502, 8.791, 14.56], [6.334, 0.602, 7.362], [10.188, 8.2, 9.516], [10.227, 2.918, 14.739], [9.443, 3.657, 13.495], [0.468, 9.585, 11.468], [8.33, 4.993, 8.065], [7.31, 4.896, 9.329], [0.288, 1.872, 9.514], [4.414, 8.595, 10.082], [8.237, 9.418, 10.795], [0.796, 2.975, 10.605], [10.016, 8.405, 7.953], [2.273, 7.023, 7.183], [2.165, 5.665, 6.285], [5.754, 6.323, 11.483], [5.89, 4.426, 8.649], [10.462, 2.546, 6.362], [2.137, 4.033, 8.354], [7.879, 7.685, 6.139], [4.05, 3.925, 11.686], [8.198, 4.75, 6.448], [9.816, 9.944, 7.452], [5.176, 10.099, 6.81], [4.969, 8.501, 7.032], [7.59, 0.715, 6.344], [8.232, 2.308, 11.007], [6.907, 6.119, 10.336], [8.616, 7.689, 7.577], [9.858, 0.367, 15.866], [1.183, 4.183, 11.612], [9.706, 8.665, 10.991], [2.608, 6.528, 8.708], [7.855, 3.716, 10.311], [9.007, 10.452, 6.127], [5.19, 4.986, 12.181], [3.759, 4.508, 10.193], [6.995, 10.302, 10.32], [2.484, -0.237, 18.895], [3.49, 7.952, 6.588], [5.562, 7.156, 14.274], [9.467, 7.489, 12.016], [1.366, 0.676, 9.649], [6.993, 1.245, 11.066], [8.546, 9.016, 5.376], [10.532, 4.51, 12.675], [6.987, 0.029, 8.728], [0.841, 7.789, 7.232], [8.214, 6.169, 5.605], [1.482, 3.083, 6.001], [4.535, 7.244, 10.948], [0.618, -0.255, 16.731], [6.249, 7.796, 6.294], [5.566, 3.624, 7.25], [2.474, 5.144, 9.478], [6.338, 7.138, 12.775], [2.739, 0.266, 12.064], [2.477, 4.132, 6.769], [10.492, 2.224, 7.944], [10.152, 4.558, 20.02], [5.485, 9.711, 10.789], [2.91, 9.149, 10.082], [8.942, 4.896, 16.868], [5.664, 2.043, 7.563], [4.088, 3.887, 6.622], [4.992, 8.235, 8.621], [1.864, 10.184, 10.868], [6.736, 4.058, 6.202], [1.34, 5.429, 10.592], [9.41, 3.754, 6.018], [3.642, -0.346, 22.475], [6.431, 1.26, 19.015], [2.23, 4.911, 22.96], [5.25, 1.882, 17.463], [7.821, 8.534, 20.824], [8.85, 1.412, 24.439], [8.852, 8.408, 24.44], [2.447, 4.906, 20.866], [1.115, -0.339, 22.674], [6.366, 3.162, 22.675], [0.793, 8.412, 24.486], [1.401, 8.394, 18.756], [10.146, -0.34, 24.067], [5.784, 5.139, 17.227], [4.647, 2.475, 11.8], [2.231, 8.411, 22.96], [2.773, 8.386, 20.704], [8.851, 4.912, 24.442], [10.501, 6.953, 18.279], [1.183, 1.418, 18.948], [7.645, 1.313, 20.831], [6.653, 0.972, 13.787], [6.802, 0.285, 16.301], [7.853, 6.644, 18.844], [3.634, 6.493, 20.287], [3.752, -0.178, 20.392], [8.894, 6.655, 22.482], [3.601, 8.409, 24.433], [8.894, -0.344, 22.483], [0.792, 1.412, 24.487], [9.153, -0.346, 20.345], [1.325, 5.276, 16.617], [3.468, 2.072, 16.636], [6.367, -0.337, 22.674], [3.641, 3.158, 22.476], [1.113, 3.161, 22.672], [4.894, 6.661, 24.061], [7.856, -0.277, 18.8], [7.482, 8.412, 22.967], [2.229, 1.412, 22.959], [5.482, 7.006, 19.764], [6.04, 1.411, 24.488], [4.735, 4.642, 19.84], [7.35, 3.166, 18.937], [2.846, 6.895, 18.486], [4.894, -0.34, 24.06], [10.146, 3.16, 24.066], [6.789, 8.386, 19.066], [2.334, 1.437, 20.817], [1.116, 6.66, 22.673], [6.367, 6.662, 22.676], [3.5, 3.198, 20.351], [4.894, 3.161, 24.06], [6.041, 4.911, 24.488], [2.578, 3.97, 12.412], [6.543, 5.138, 19.124], [6.004, 3.333, 14.907], [7.481, 1.412, 22.966], [3.599, 1.409, 24.43], [3.601, 4.912, 24.431], [0.794, 4.91, 24.486], [10.146, 6.66, 24.066], [5.347, 9.84, 19.344], [8.883, 3.188, 20.365], [3.643, 6.657, 22.475], [4.87, 1.649, 20.275], [2.667, 2.749, 18.543], [8.891, 3.159, 22.483], [7.481, 4.912, 22.968], [6.04, 8.413, 24.488], [7.192, 4.647, 15.862], [10.17, 1.491, 20.286], [1.324, 8.826, 16.7], [7.649, 4.877, 20.879], [4.192, 6.511, 14.71], [4.659, 0.679, 12.677], [0.053, -0.256, 18.31], [9.587, 2.09, 16.155], [3.408, 3.764, 15.906], [7.949, 2.481, 16.102], [6.127, 1.638, 15.184], [3.502, 5.69, 16.525], [10.498, 8.579, 20.291], [10.201, 2.441, 17.679], [8.235, 8.874, 14.777], [8.704, 6.965, 13.827], [6.863, 9.208, 15.649], [10.099, 6.884, 15.416], [8.758, 2.573, 12.513], [6.668, 8.274, 17.038], [1.686, 0.996, 16.716], [10.337, 5.976, 16.8], [4.407, 1.187, 14.932], [9.419, 6.532, 20.283], [6.824, 6.484, 15.072], [8.396, 4.735, 14.065]]}, "run_times": ["melt and quench of 2 cells with the learned potential PET-MAD, 64 runs (168 atoms): 2,407 to 5,410 s each on 4 vCPUs (AMD EPYC, Intel Xeon).", "r²SCAN relaxation, 128 runs (168 atoms): 108 to 1,601 s each on 16 vCPUs (AMD EPYC, Intel Xeon).", "HSE06 single point, 4 runs (168 atoms): 664 to 1,218 s each on 16 vCPUs (AMD EPYC, Intel Xeon)."]}